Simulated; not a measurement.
{"formula": "TlAsS2", "space_group": "P2_1/c", "property": "the band gap in LAK, TASK, mTASK or HLE17, semilocal stand-ins for a hybrid", "method": {"name": "a meta-GGA made for gaps, starting from the crystal as relaxed in r²SCAN+rVV10", "program": "VASP 6.6.1", "settings": {"functional": "LAK"}, "run_in": "LAK", "in_general": "Each meta-GGA is self-consistent on the ground state's structure and magnetic order, without spin–orbit coupling. Against measured gaps, our mean signed errors for s–p semiconductors and for insulators over 4.5 eV were: TASK +0.1 and −0.5 eV, mTASK +0.4 and +0.5, LAK −0.2 and −2.4, HLE17 −0.3 and −1.7, and r²SCAN −0.6 and −2.5. All were low for oxides with empty d shells, and TASK averaged −0.7 in oxides and fluorides. VASP gives the levels, and our own scripts find the band edges. Any check in GPAW calls Libxc through a wrapper of our own for LAK and HLE17, and makes some of its PAW files afresh."}, "values": {"band_gap_in_LAK_in_eV": 1.97, "excess_of_the_least_direct_gap_over_the_band_gap_in_LAK_in_eV": 0.17}, "structure": {"cell": {"a": 6.097, "b": 11.36, "c": 12.3, "beta": 104.65}, "sites": [["Tl", "4e", 0.165, 0.1864, 0.0539], ["Tl", "4e", 0.2677, 0.5572, 0.8992], ["As", "4e", 0.2244, 0.6648, 0.1941], ["As", "4e", 0.4635, 0.0886, 0.8632], ["S", "4e", 0.1874, 0.5577, 0.6497], ["S", "4e", 0.2679, 0.0388, 0.681], ["S", "4e", 0.2788, 0.6851, 0.3754], ["S", "4e", 0.421, 0.2109, 0.3319]], "relaxed_in": "r²SCAN+rVV10", "starting_structure": "a measured one from the Crystallography Open Database"}, "notes_on_the_results": {"notes": ["Band gap in LAK, by VASP, on the structure that r²SCAN+rVV10 gave: 1.97 eV, indirect, from a point near k = (0.42, 0, −0.45) to Γ. The least direct gap is 2.14 eV, at a point near k = (0.43, 0.06, −0.57). Here k is in the reciprocal axes of the conventional cell.", "Band gap in r²SCAN+rVV10 itself, by our DFT code in the ground state: 1.74 eV, indirect, from a point near k = (0.42, 0.04, −0.42) to Γ."]}, "run_times": {"this_calculation": ["VASP, LAK ground state and band-edge search (32 atoms, 12 k-points): 74 min on 16 vCPUs (Intel Xeon)."]}}